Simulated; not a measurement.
{"formula": "SrRhF6", "space_group": "Fm-3m", "property": "altermagnetism and spin splitting", "method": {"name": "r²SCAN", "program": "dft", "known_error": "Its classing of a given order agreed with a second analysis for all 137 antiferromagnets in our tests, so it is as sure as the calculated order and structure."}, "notes": ["The remaining notes are on the crystal's structure and ground state.", "r²SCAN can choose the wrong magnetic order, or give one to a crystal that really has none."], "caution": "The crystal's structure or ground state is in some doubt; see the notes after the results.", "structure": {"cell": {"a": 8.626}, "sites": [["Sr", "4a", 0, 0, 0], ["Rh", "4b", 0.5, 0.5, 0.5], ["F", "24e", 0.2784, 0, 0]], "relaxed_in": "r²SCAN", "starting_structure": "a calculated one from the Alexandria database"}, "values": {"is_altermagnet": false, "largest_spin_moment_within_a_sphere_μB": 0.59}, "ground_state": {"method": "r²SCAN", "program": "dft", "energy_above_hull_meV_per_atom": 53, "magnetic_order": "antiferromagnetic"}, "notes_on_the_results": {"notes": ["In the calculated order, spins are opposed in 2/3 of the Rh–Rh pairs at 6.10 Å and in none at 8.63 Å. The real crystal's pattern can be another.", "It isn't an altermagnet, since a translation takes one spin's atoms to the other's, which makes the two spins' bands the same at every k-point. None of the orders that were searched is one.", "The remaining notes are on the crystal's structure and ground state.", "The crystal lies 53 meV per atom above another structure of this formula, one built by analogy with a form of BaIrF₆, in space group R-3.", "Another structure of this formula, one from the Materials Project in space group R-3m, lies 47 meV per atom below the crystal.", "A distortion to a lower symmetry shifts atoms by up to 0.04 Å, which is averaged out in the structure that is given.", "Without a U, the gap in r²SCAN of a compound with moments on an open d shell can be several times too narrow.", "The ground state leaves out spin–orbit coupling, which is strong on Rh, and can change or remove the moments, and with them the order and any gap."]}}